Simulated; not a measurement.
{"formula": "LaY5Al6", "space_group": "Immm", "property": "optical response and colour of a metal", "method": {"name": "r²SCAN", "program": "dft", "known_error": "In our tests on 21 metals, its reflectance near 633 nm missed the measured one by 4 percentage points in the median, but by 19 to 28 in copper, TiN and AuAl₂, and in an earlier test by 38 in VN."}, "notes": ["The spectrum is that of independent particles, without local fields or spin–orbit coupling. The free electrons' damping isn't calculated, but taken as 0.1 eV. The transitions between bands are smeared by 0.1 eV, and their lifetimes, which would smooth peaks and dips, are left out.", "A reflectance is a flat surface's at normal incidence, and the colour is that of its mirror reflection in daylight. They and ε are means over polarisations. The film is free-standing and has that mean ε, and the sunlight is AM1.5G. The sphere is far smaller than the wavelength, and a value for a range is a mean over photon energy.", "r²SCAN misplaces the f levels of La, so the transitions from or to them are unreliable.", "The lowest plasmon is taken as the first energy at which ε₁ rises through zero with an ε₂ under 2, or under 5 if that zero is sharp. The strongest peak of energy loss can lie far higher. Over 8 eV ε₁ often grazes zero, so the plasmon can be many eV wide, and another zero could have counted. Its energy hasn't been tested against measurement."], "values": {"unscreened_plasma_energy_of_free_electrons_eV": 3.43, "least_unscreened_plasma_energy_over_polarisations_eV": 3.32, "polarisation_of_plasmon_and_onset": "none, as they are those of the mean ε", "lowest_plasmon_eV": 13.31, "interband_onset_eV": null, "reflectance_percent": {"450 nm": 62, "550 nm": 62, "633 nm": 62, "650 nm": 63}, "permittivity_at_633_nm": {"ε1": -3.1, "ε2": 32}, "interband_ε2": {"0.5 eV": 6.3, "0.75 eV": 12, "1 eV": 22, "1.25 eV": 33, "1.5 eV": 42, "2 eV": 30, "3 eV": 14, "5 eV": 3.6}, "plasmonic_quality_−ε1/ε2_at_633_nm": 0.1, "colour_CIELAB": {"L*": 83, "a*": 1, "b*": 0, "C*": 1}, "sunlight_absorbed_by_an_opaque_piece_percent": 41, "daylight_through_a_10_nm_film_percent": 16, "width_of_hyperbolic_range_eV": 0.0, "absorption_of_a_small_sphere_in_water_um2_per_um3": {"400 to 700 nm": 12, "700 to 1350 nm": 2.9}, "mean_interband_ε2_from_800_to_2500_nm": 24}, "structure": {"cell": {"a": 5.166, "b": 7.207, "c": 15.497}, "sites": [["La", "2a", 0, 0, 0], ["Y", "2d", 0.5, 0, 0.5], ["Y", "4i", 0, 0, 0.3302], ["Y", "4j", 0.5, 0, 0.1599], ["Al", "4h", 0, 0.2279, 0.5], ["Al", "8l", 0, 0.2608, 0.1717]], "relaxed_in": "r²SCAN", "starting_structure": "a calculated one from the Alexandria database"}, "ground_state": {"method": "r²SCAN", "program": "dft", "energy_above_hull_meV_per_atom": 54, "magnetic_order": "none"}, "notes_on_the_results": {"notes": ["The free electrons' plasma energy is 3.43 eV (3.6 along a, 3.4 along b and 3.3 along c). The mean ε₁ first rises through zero at 0.58 eV, but with an ε₂ of 14 that is too damped to count as a plasmon. The lowest zero that is sharp, or has little loss, is the plasmon at 13.31 eV.", "Up to 8 eV, the mean ε₂ of the transitions between bands has local peaks of 42 at 1.5 eV and 6.3 at 6.5 eV. It is already over 1 at 0.3 eV, the lowest energy that is looked at, so no onset is given. A clear window, in which it stays under 1 just above the plasmon, is looked for only where the plasmon lies under 5 eV.", "Between 0.5 and 5 eV, a small sphere of it in water absorbs with its most prominent peak at 4.98 eV, where its cross-section for each volume is 142 μm² per μm³ and ε is −2.9 + 3.6i for the polarisation that absorbs most. The sphere's plasmon needs ε₁ near −3.5 and a small ε₂."]}, "run_times": {"this_property": ["r²SCAN single point with independent-particle optics (12 atoms, 192 k-points, 96-point k-mesh for the optics, 161 bands, k·p interpolation between the k-points): 1.9 min on 4 vCPUs (AMD EPYC)."]}}